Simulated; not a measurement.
{"formula": "FrNb3O8", "space_group": "Cmcm", "property": "electric field gradients and quadrupole couplings", "method": {"name": "r²SCAN", "program": "dft", "known_error": "In our tests on 74 crystals, 83 quadrupole couplings of various elements lay typically 10% from the measured ones, and within 25% four times in five, though small ones can be far off."}, "notes": ["The gradients are for atoms at rest. Vzz is the tensor's principal value of largest size. A coupling is the size of eQVzz/h, for the isotope's tabulated quadrupole moment Q (Stone, IAEA, INDC(NDS)-0833, 2021). A site's number counts its element's sites in the structure's order.", "We haven't compared a gradient at Fr with measurement, so the known error doesn't cover it.", "The values leave out spin–orbit coupling.", "The remaining notes are on the crystal's structure and ground state.", "Nearly all the compounds of Fr from which the hull is built are copies of like elements' compounds, so a missing competing phase is likelier than usual.", "In a wide-gap oxide of Ti, V, Nb, Ta, Mo or W, the gap in r²SCAN is typically 0 to 15% below the measured edge of absorption, by our tests."], "caution": "Some of these results are doubtful; see the notes after them.", "structure": {"cell": {"a": 3.818, "b": 22.838, "c": 9.205}, "sites": [["Fr", "4c", 0, 0.0102, 0.25], ["Nb", "4c", 0, 0.7553, 0.25], ["Nb", "8f", 0, 0.3579, 0.0625], ["O", "4c", 0, 0.2794, 0.25], ["O", "4c", 0, 0.3977, 0.25], ["O", "8f", 0, 0.1662, 0.5953], ["O", "8f", 0, 0.2948, 0.5967], ["O", "8f", 0, 0.4205, 0.5461]], "relaxed_in": "r²SCAN", "starting_structure": "a guess, made by putting other elements into another crystal's structure, with its cell estimated from like compounds, by learned potentials and a fit to DFT's volumes"}, "values": {"sites": {"Fr": {"Vzz_1e21_V_per_m2": -9.73, "asymmetry": 0.5}, "Nb1": {"Vzz_1e21_V_per_m2": 3.24, "asymmetry": 0.53, "Vzz_axis": "along b", "isotope": "93Nb", "quadrupole_coupling_size_MHz": 25.1, "highest_NQR_line_MHz": 4.09}, "Nb2": {"Vzz_1e21_V_per_m2": -4.94, "asymmetry": 0.99, "isotope": "93Nb", "quadrupole_coupling_size_MHz": 38.3, "highest_NQR_line_MHz": 5.84}, "O1": {"Vzz_1e21_V_per_m2": 3.46, "asymmetry": 0.37, "isotope": "17O", "quadrupole_coupling_size_MHz": 2.14, "highest_NQR_line_MHz": 0.626}, "O2": {"Vzz_1e21_V_per_m2": -1.51, "asymmetry": 0.0, "isotope": "17O", "quadrupole_coupling_size_MHz": 0.936, "highest_NQR_line_MHz": 0.281}, "O3": {"Vzz_1e21_V_per_m2": -3.27, "asymmetry": 0.9, "isotope": "17O", "quadrupole_coupling_size_MHz": 2.02, "highest_NQR_line_MHz": 0.544}, "O4": {"Vzz_1e21_V_per_m2": -1.87, "asymmetry": 0.31, "isotope": "17O", "quadrupole_coupling_size_MHz": 1.16, "highest_NQR_line_MHz": 0.341}, "O5": {"Vzz_1e21_V_per_m2": -2.75, "asymmetry": 0.35, "isotope": "17O", "quadrupole_coupling_size_MHz": 1.7, "highest_NQR_line_MHz": 0.499}}}, "ground_state": {"method": "r²SCAN", "program": "dft", "energy_above_hull_meV_per_atom": 10, "magnetic_order": "none"}, "notes_on_the_results": {"notes": ["By Löwdin's projections, Nb1's d orbitals hold 3.04 electrons, and dxy + dx²−y² − (dxz + dyz)/2 − dz² is 0.00, with z along the axis of Vzz; Nb2's d orbitals hold 3.07 electrons, and dxy + dx²−y² − (dxz + dyz)/2 − dz² is +0.10, with z along the axis of Vzz. These counts move charge from anions to cations, so they compare only between sites with like neighbours, and to about 0.03 electron. A positive imbalance makes Vzz more positive, but uneven p orbitals, which aren't counted, often outweigh it.", "Where the asymmetry is near 1, Vzz's sign and axis say little."]}, "run_times": {"this_property": ["r²SCAN single point with electric field gradients (24 atoms, 120 k-points): 21 s on 16 vCPUs (Intel Xeon).", "r²SCAN single point (24 atoms, 120 k-points): 13 s on 16 vCPUs (AMD EPYC).", "Together these used 9.1 vCPU-minutes."]}}